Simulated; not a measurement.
{"film": "amorphous InGaZnO₄ of low density (5.24 g/cm³)", "defect": "an oxygen vacancy", "method": "Plane-wave PAW DFT in VASP 6.6.1, with the potentials In_d, Ga_d_GW, Zn, O and H, at 450 eV, in a periodic amorphous cell of about 72 metal atoms, made self-consistent at the one k-point (¼, ¼, ¼). Each run begins with a rough one in PBEsol, which in a charged cell gives a BRMIX warning, as it starts from neutral atoms. Every run is a single point at a structure that r²SCAN relaxed in our DFT code, in a cell that a learned potential had quenched. A defect's structure is a minimum from a search about one site. It needn't be the lowest there, nor its charge the stable one. The cell has one defect for about 100 O, and a uniform background cancels any charge. Its O are matched to the perfect film's by the least movement, which also names any vacant site, and a distance from the defect is from the nearest of that site and its H. r²SCAN and LAK are meta-GGAs, and HSE06 is a screened hybrid. A quadrupole coupling, as NMR sees it, is C_Q = eQV_zz/h, where V_zz is the largest principal value in size of the electric field gradient at the nucleus, with the atoms at rest and no spin. η is that tensor's asymmetry, from 0 to 1, and near 1 the sign of C_Q means little. Q is 2.85783 for ²H, −25.58 for ¹⁷O, 772 for ¹¹⁵In, 107 for ⁷¹Ga and 122 for ⁶⁷Zn, in mb (Pyykkö, Mol. Phys. 116, 1328, 2018), the last good to 8%. The cores are frozen, so their polarisation is left out. The atoms described are any H, any hydroxyl's O, the nearest metal to any H on metal and, where electrons are trapped, the nearby metal or pair of metals whose spheres gain most s electrons in r²SCAN. Beside an H, those must also match the metals that hold the electrons in our DFT code. If that leaves no O or no metal, the most changed one is added, which is that within 4 Å whose 1s level the defect moves most, up or down. In, Ga and Zn count as bonded to O within 2.65, 2.35 and 2.5 Å, and to H within 2.45, 2.2 and 2.25, and H to O within 1.3.", "film's_making": "The film is modelled by 8 cubic, periodic and stoichiometric cells of 168 atoms, with no surface and no hydrogen of their own. A learned potential cooled each from a melt, at 10 K/ps from 1,900 to 700 K, in a swollen box that it then released, which left it less dense, with wider voids. r²SCAN relaxed the cells to zero pressure, though a cube keeps a shear stress of about 1 GPa, and aged them: it put a vacancy (neutral, and +2) or a proton at each O, or a hydride beside each metal atom, relaxed, undid that and relaxed again, and kept any form that was over 0.04 eV lower with no O–O or metal–metal bond. A wider search can still find lower ones. A sputtered or ALD film isn't made so, and its structure may differ.", "known_errors": "Against PySCF's r²SCAN with all electrons in 11 small molecules, the gradients at In, Ga and Zn were on average 10 to 12% too small with the usual potentials, and 2 to 4% with semicore ones, which free the next s and p shells. With either they were about 4% too small at O, and 3% too large at H. In four cells of amorphous InGaZnO₄, semicore potentials raised In's by 10%, Ga's by 9% and Zn's by 4%. No value here is corrected for that. In five defects' cells with the usual potentials, a cutoff of 600 eV or four k-points moved an element's in r²SCAN by under 1% on average. No larger cell was tried, and no second code has repeated a film.", "lab_check": "Against seven measured couplings of Zn, Ga and O in crystalline oxides and hydroxides, r²SCAN's median miss was 20%, which misses our bar of 15%, LAK's 20% and HSE06's 18%. r²SCAN's were 20 to 26% too small at three Ga, 43% at the one Zn, and up to 17% too large at three O. With semicore potentials, which we tried afterwards, its median miss was 18%. We found none at In or H, or in a film.", "series": "Quadrupole couplings: oxygen vacancies in amorphous InGaZnO₄ of low density (5.24 g/cm³)", "cell": {"name": "cell 3, site 156", "atoms_with_no_defect": "In24 Ga24 Zn24 O96", "side_Å": 13.47, "film's_density_g/cm³": 5.24}, "charge": "+2", "metals_about_the_vacant_site_in_the_perfect_film": "Ga2Zn", "atoms_within_4_Å_of_the_defect_or_described_below,_by_their_numbers_in_this_cell,_xyz_in_Å": "the vacant site: 0.00 0.00 0.00; Zn 61: 0.47 -0.11 1.60; O 127: 0.96 -1.66 0.37; O 103: -1.50 0.72 1.81; O 152: 2.11 1.06 1.04; Ga 31: 1.65 -1.59 -1.33; Ga 27: -2.62 0.80 0.32; O 120: -2.02 1.87 -1.03; O 76: -2.81 -0.89 -0.40; O 73: 0.20 -1.96 -2.39; O 92: 2.91 -0.29 -1.68; Ga 40: 2.20 2.84 0.59; O 77: 1.24 0.03 3.42; Ga 45: 0.95 -3.33 1.22; O 160: 0.62 3.66 0.47; O 150: 0.33 -2.59 2.78; In 18: -0.88 3.61 -0.97", "about_this_form": ["The film doesn't go back once this defect is undone, so its changes include a lasting rearrangement."], "nuclei": [{"nucleus": "¹⁷O of atom 103", "is": "the most changed O within 4 Å", "neighbours_(and_how_many_O_each_metal_has)": "Ga at 1.87 Å (4 O), In at 2.06 Å (4 O), Zn at 2.14 Å (4 O)", "from_the_defect_Å": 2.46, "in_the_perfect_film": "Ga at 1.88 Å (4 O), In at 1.99 Å (4 O), Zn at 2.01 Å (4 O)", "moved_from_there_Å": 0.33, "in_the_perfect_film_in_r²SCAN": {"C_Q_MHz": 5.81, "η": 0.83}, "C_Q_MHz": {"r²SCAN": 7.07, "LAK": 6.61, "HSE06": 7.33}, "η": {"r²SCAN": 0.28, "LAK": 0.27, "HSE06": 0.31}}, {"nucleus": "⁶⁷Zn of atom 61", "is": "the most changed metal within 4 Å", "neighbours": "O at 1.98, 2.04, 2.09 and 2.14 Å; nearest metal Zn at 2.90 Å", "from_the_defect_Å": 1.67, "in_the_perfect_film": "O at 1.92, 1.95, 2.00 and 2.01 Å; nearest metal Ga at 2.83 Å", "moved_from_there_Å": 0.67, "in_the_perfect_film_in_r²SCAN": {"C_Q_MHz": 38.2, "η": 0.42}, "C_Q_MHz": {"r²SCAN": -13.3, "LAK": -13.6, "HSE06": -13.7}, "η": {"r²SCAN": 0.95, "LAK": 0.95, "HSE06": 0.95}}], "other_atoms_within_4_Å": {"columns": "the atom (and its neighbours), its distance from the defect in Å, C_Q in MHz in the perfect film in r²SCAN, the same here in r²SCAN, LAK and HSE06, and η here in r²SCAN", "rows": ["O 127 (Ga2Zn, was InGa2) 1.95 5.24 6.07 5.65 6.27 0.11", "O 152 (InGaZn2) 2.58 2.90 2.70 2.57 2.81 0.62", "Ga 31 (4 O) 2.65 -15.4 24.9 24.8 25.5 0.32", "Ga 27 (4 O) 2.76 15.6 16.4 16.4 16.9 0.42", "O 120 (In2Ga) 2.94 4.59 3.37 3.07 3.54 0.81", "O 76 (InGa2) 2.97 6.42 5.93 5.51 6.14 0.32", "O 73 (In2Ga, was In2GaZn) 3.10 -2.52 5.21 4.92 5.41 0.47", "O 92 (InGaZn) 3.37 5.27 5.03 4.66 5.22 0.29", "Ga 40 (4 O) 3.64 -16.1 -18.2 -18.2 -18.8 0.69", "O 77 (InZn3) 3.64 1.54 1.59 1.57 1.59 0.56", "Ga 45 (4 O) 3.67 -12.5 22.7 22.7 23.6 0.12", "O 160 (In2Ga) 3.74 5.09 5.19 4.68 5.47 0.15", "O 150 (InGa2) 3.82 4.74 4.43 4.15 4.61 0.18", "In 18 (5 O) 3.84 249 272 267 284 0.30"]}, "run_times": ["r²SCAN ground state, with core levels and field gradients, in VASP, 2 runs (167 to 168 atoms): 690 to 925 s each on 16 vCPUs (AMD EPYC, Intel Xeon).", "LAK ground state, with core levels and field gradients, in VASP (167 atoms): 982 s on 16 vCPUs (AMD EPYC).", "HSE06 ground state, with core levels and field gradients, in VASP (167 atoms): 2,645 s on 16 vCPUs (Intel Xeon)."]}